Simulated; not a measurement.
{"formula": "CsAuSeS2", "space_group": "C2/c", "property": "effective masses", "method": {"name": "r²SCAN+rVV10 without spin–orbit coupling or phonons, as the bare bands' conductivity masses, averaged over each edge's carriers at 300 K", "program": "The DFT code and BoltzTraP2 26.3.1", "known_error": "In our tests against HSE06 with spin–orbit coupling, r²SCAN's mean masses were 8% off for the electrons of 12 semiconductors and 13% off for the holes of nine, which were mostly too light."}, "notes": ["A carrier's mass is the harmonic mean over directions.", "The distance to the next band is the least at one k-point, among the states within 0.1 eV of the edge.", "Spin–orbit coupling on its heavy atoms can change the masses markedly.", "Coordinates of k are in the reciprocal axes of the conventional cell.", "The remaining notes are on the crystal's structure and ground state.", "The gap in r²SCAN+rVV10 is typically 20 to 30% too narrow, by our tests."], "values": {"electron_mass_mₑ": 0.6, "electron_masses_by_direction_mₑ": {"at 7° from the normal to the ab plane": 0.44, "along b": 0.67, "at 7° from a": 0.81}, "electron_density_of_states_mass_mₑ": 0.57, "effective_density_of_conduction_states_at_300_K_per_cm3": 1.1e+19, "conduction_bottom_at": "zone-boundary point k = (0, 1, 0)", "distance_to_the_next_conduction_band_eV": 0.56, "hole_mass_mₑ": 1.7, "hole_masses_by_direction_mₑ": {"at 19° from the normal to the bc plane": 1.1, "along b": 2.3, "at 19° from c": 2.8}, "hole_density_of_states_mass_mₑ": 3.5, "effective_density_of_valence_states_at_300_K_per_cm3": 1.6e+20, "valence_top_at": "near k = (0.56, 0, −0.57)", "distance_to_the_next_valence_band_eV": 0.01}, "structure": {"cell": {"a": 6.321, "b": 13.432, "c": 7.375, "beta": 111.91}, "sites": [["Cs", "4e", 0, 0.1401, 0.25], ["Au", "4e", 0, 0.4181, 0.25], ["Se", "4e", 0, 0.8049, 0.25], ["S", "8f", 0.2222, 0.4077, 0.0655]], "relaxed_in": "r²SCAN+rVV10", "starting_structure": "a calculated one, made by putting other elements into a structure from the Materials Project or the Crystallography Open Database and relaxing it with the learned potential PET-OMat"}, "ground_state": {"method": "r²SCAN+rVV10", "program": "dft", "energy_above_hull_meV_per_atom": 7, "magnetic_order": "none"}, "run_times": {"this_property": ["r²SCAN+rVV10 single point with band energies, 5 runs (10 atoms, 36 k-points): from 11 s (bands at 293 k-points) to 21 s (bands at 320 k-points) on 16 vCPUs, summing to 75 s.", "r²SCAN+rVV10 single point with band energies (10 atoms, 36 k-points, bands at 1 k-point): 15 s on 4 vCPUs (Intel Xeon).", "BoltzTraP2, band interpolation and Boltzmann transport (10 atoms, 4 bands, 596 irreducible k-points): 5 s on 4 vCPUs (Intel Xeon).", "Together these used 21 vCPU-minutes."]}}